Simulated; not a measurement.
{"formula": "Ta2Ir2InSb", "space_group": "I-42d", "property": "electric field gradients and quadrupole couplings", "method": {"name": "r²SCAN", "program": "dft", "known_error": "These runs use's own PAW data, which differ from the ground state's."}, "notes": ["The gradients are for atoms at rest. Vzz is the tensor's principal value of largest size. A coupling is the size of eQVzz/h, for the isotope's tabulated quadrupole moment Q (Stone, IAEA, INDC(NDS)-0833, 2021).", "Spin–orbit coupling is left out, which can move the gradients at and beside Ta, Ir, In and Sb. In our tests it moved some heavy elements' by next to nothing, and Bi's in Bi₂Se₃ by over half.", "The remaining notes are on the crystal's structure and ground state.", "In an intermetallic compound, boride, carbide or silicide of a transition metal, the gap in r²SCAN can be too wide as well as too narrow."], "caution": "Some of these results are doubtful; see the notes after them.", "structure": {"cell": {"a": 6.189, "c": 12.402}, "sites": [["Ta", "8c", 0, 0, 0.2462], ["Ir", "8d", 0.2588, 0.25, 0.125], ["In", "4a", 0, 0, 0], ["Sb", "4b", 0, 0, 0.5]], "relaxed_in": "r²SCAN", "starting_structure": "a calculated one from the Open Quantum Materials Database"}, "values": {"sites": {"Ta": {"Vzz_1e21_V_per_m2": 6.59, "asymmetry": 0.96, "isotope": "181Ta", "quadrupole_coupling_size_MHz": 505, "highest_NQR_line_MHz": 97.6}, "Ir": {"Vzz_1e21_V_per_m2": 8.17, "asymmetry": 0.93, "Vzz_axis": "at 34° to its shortest bond (to Sb)", "isotope": "191Ir", "quadrupole_coupling_size_MHz": 161, "highest_NQR_line_MHz": 91.4}, "In": {"Vzz_1e21_V_per_m2": -0.84, "asymmetry": 0.0, "isotope": "115In", "quadrupole_coupling_size_MHz": 15.7, "highest_NQR_line_MHz": 2.62}, "Sb": {"Vzz_1e21_V_per_m2": 1.14, "asymmetry": 0.0, "isotope": "121Sb", "quadrupole_coupling_size_MHz": 15.0, "highest_NQR_line_MHz": 4.51}}}, "ground_state": {"method": "r²SCAN", "program": "dft", "energy_above_hull_meV_per_atom": 0, "magnetic_order": "none"}, "notes_on_the_results": {"notes": ["By Löwdin's projections in the DFT code, Ir's d orbitals hold 8.02 electrons, and dxy + dx²−y² − (dxz + dyz)/2 − dz² is +0.01, with z along the axis of Vzz. These counts move charge from anions to cations, so they compare only between sites with like neighbours, and to about 0.03 electron. A positive imbalance makes Vzz more positive, but uneven p orbitals, which aren't counted, often outweigh it.", "The gradient at Ir is less sure than the known error says.", "Where the asymmetry is near 1, Vzz's sign and axis say little."]}, "run_times": {"this_property": ["r²SCAN single point with electric field gradients (12 atoms, 144 k-points): 43 s on 4 vCPUs (Intel Xeon).", "r²SCAN single point (12 atoms, 144 k-points): 22 s on 4 vCPUs (AMD EPYC).", "Together these used 4.3 vCPU-minutes."]}}